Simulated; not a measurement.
{"subject": "A step of wet etching: the Si–Si bond of Si(SiH₃)₂F–SiH₃, attacked in water by HF, with 3 further water molecules", "context": "The cluster is a free molecule that stands for one site of silicon, with no lattice to hold it. The etchant is met in dilute HF. Clusters and etchants are crossed systematically, so this needn't be a workable etch, and one step's rate isn't a film's etch rate.", "cluster_smiles": "F[Si:1]([SiH3])([SiH3])[SiH3:2]", "etchant_smiles": "[FH:3]", "numbered_atoms": "1 is the centre, 2 leaves it, and 3 or an atom like it attacks. Protons on N, O, S and halogens are free to move, so the names are of the starting forms.", "total_charge": 0, "method": {"search": "A learned potential (OrbMol-v2), with a correction for the solvent that we fitted to DFT, searched at random for the complexes, intermediates and saddles, with protons passing directly or by way of the other molecules. It kept only paths on which the named etchant breaks the named bond, though a water may bind the centre too, and which leave the cluster's other bonds whole. So an attack by another of the molecules, on another bond or on a capping group may be faster. Most of that search ran on a quicker network that we taught to copy the potential, which then refined the lowest. All structures are closed shells, so no path by way of radicals, or of the solid's own electrons and holes, was searched.", "structures_and_vibrations": "B3LYP-D4 in PySCF, in a C-PCM continuum of water with SMD's radii (but at least 2 Å for metals), then converged the lowest candidates, followed each saddle downhill to both its ends by relaxations in short steps, and gave the vibrations, by differences of its forces. Its basis is def2-SVP on H to F, and def2-TZVP on heavier atoms without the main groups' f functions, with diffuse functions on N, chalcogens and halogens. Every structure, vibration and energy here is from DFT or beyond. ", "energies": "Final energies are single points by PySCF, in the def2-TZVPD basis with density fitting, in SMD's continuum of water at 25 °C, with SMD18's radii for Br and I and at least 2 Å for each metal. Elements past Kr have def2's scalar-relativistic core potentials, and there is no other relativity, no spin–orbit coupling and no counterpoise correction. The second continuum is C-PCM, with 1.2 times the van der Waals radii (1.32 Å for H, and at least 2.4 Å for metals) and no surface tensions. The values in a vacuum are on the same structures. There most ions with two or more negative charges don't bind their last electrons, which only the basis holds in. CCSD(T) is a composite estimate of its basis limit in a vacuum, with ωB97M-V's solvation energy added: Hartree–Fock in quadruple zeta, MP2's correlation extrapolated from triple and quadruple zeta (both by PySCF), and Psi4's DLPNO-CCSD(T) less its local MP2 in triple zeta, with its normal cut-offs, but for a tight one on pairs and looser ones on triples. The bases are jun-cc-pV(n+d)Z for H, B to F and Al to Cl, cc-pwCVnZ for the d block, and aug-cc-pwCVnZ less its highest diffuse shell for the heavier p block, with core potentials from Cu on. The d block's outer cores and the heavier p block's d shells are correlated, and other cores are frozen. On 14 small reactions of ours, the local approximation was 0.014 eV (0.6% of their mean size) from canonical CCSD(T) on average, and at most 0.04 eV (3%), and bound every complex a little too weakly.", "charges_and_bond_orders": "Charges, Wiberg's bond orders (both in intrinsic atomic orbitals) and frontier levels are ωB97M-V's in SMD. Atoms are numbered by their lines in that point's own structure, and angles are in degrees.", "free_energies": "A free energy adds to each method's energy the zero-point and thermal terms of a rigid rotor and harmonic oscillator, with Grimme's free-rotor entropy for soft modes, at 1 mol/L. Each state is the lowest arrangement that was found for it, with no symmetry number or entropy of conformers, so values are for one bond. Changes of conformer and of hydrogen bonds, the moves of protons away from an intermediate's centre or within the reactants' and products' complexes, and a metal's uptake of water are all taken to be fast.", "barriers_and_rates": "The barrier is the largest rise in free energy along the path, from the separate reactants, their complex, or any intermediate that is reached before that rise's top. B3LYP-D4, with estimated thermal terms, judges which minima off the path are so reached. But where such a minimum seemed deep enough to raise the barrier, and its way in lay within about 30 kJ/mol of that top, ωB97M-V at 25 °C settles it for all methods. Every method's barrier is along the path that is lowest by ωB97M-V, which needn't be its own lowest. Rates are Eyring's, with no tunnelling or recrossing. The continuum is that of pure water at 25 °C at every temperature, which is a rough stand-in for a hot or concentrated bath, and its own entropy is counted in the energy. Bringing molecules together costs a gas's entropy here, so a barrier from the separate reactants probably grows too fast with temperature, by roughly 15 kJ/mol in 100 K, and these rates give no reliable activation energy."}, "known_errors": "These calculations missed their check against measurements, in every method. On 31 measured rates of molecules in water, ωB97M-V's barriers are 13 kJ/mol (17%) off on average, which is over a hundredfold in rate. It orders 49 of 53 clearly different pairs of molecules' rates rightly, but its differences are about as far off as the measured ones are large. Against 19 etch rates of Si, Ge and their compounds, each taken as one site's barrier, it's 27 kJ/mol (30%) off, and orders only 16 of 21 clear pairs rightly, so it doesn't predict selectivities. Its 22 activation energies are 30 kJ/mol (51%) too low on average. No molecule tested an oxidation, fluoride's attack on Si, or any bond of Si or Ge but Si–O, and nothing tested HfO₂, ZrO₂, a low-k film or any III–V compound but AlN. For Si–Si and Si–H bonds, ωB97M-V's barriers are 4 kJ/mol (5%) off on average against five etch rates of silicon, in baths with no oxidant. In our own tests, three new searches in place of the one, with an earlier and less thorough way of following them up, moved 102 barriers by 4 kJ/mol (6%) on average, 13 of them by over 10, and by at most 26. Converging and vibrating the structures again in a triple-zeta basis on every atom moved 21 smaller cases' barriers by 1.2 kJ/mol (1.4%) on average, and by at most 4. The forces leave out the grid's response. Adding it, on a finer grid, moved 34 structures' free energies by 0.3 kJ/mol on average (0.4% of a typical barrier), and by at most 3.", "separate_reactants": {"about": "The zero of every level is the cluster alone at 1 mol/L, and the etchant together with its waters at 1 mol/L, each in the continuum.", "cluster": {"centre": "Si2", "centre's_charge": 0.55, "centre's_neighbours": [{"atoms": "Si2–Si5", "group": "SiH₃, which leaves", "length_ang": 2.353, "bond_order": 0.97, "charge": 0.38}, {"atoms": "Si2–F1", "group": "F", "length_ang": 1.655, "bond_order": 0.59, "charge": -0.59, "hydrogen_bonds_accepted": 0, "angle_from_the_leaving_atom": 108}, {"atoms": "Si2–Si3", "group": "SiH₃", "length_ang": 2.353, "bond_order": 0.97, "charge": 0.38, "angle_from_the_leaving_atom": 111}, {"atoms": "Si2–Si4", "group": "SiH₃", "length_ang": 2.353, "bond_order": 0.97, "charge": 0.38, "angle_from_the_leaving_atom": 111}], "highest_filled_eV": -9.659, "lowest_empty_eV": 0.557}, "etchant_with_its_waters": {"molecules": "HF + 3 H₂O", "highest_filled_eV": -11.694}}, "mechanism": "associative: the centre takes a new group, and the bond breaks afterwards", "lowest_path_found": [{"point": "the reactants' complex", "molecules": "Si₄H₉F + HF + 3 H₂O", "free_energy_at_25_C_kJ_per_mol": {"ωB97M-V": 26.2, "PBE0-D3(BJ)": 30.7, "r²SCAN-D4": 29.7, "LC-ωPBE-D3(BJ)": 27.8, "CCSD(T)": 33.0, "ωB97M-V in C-PCM": 30.1}, "energy_without_thermal_terms_by_ωB97M-V_kJ_per_mol": -28.6, "centre": "Si2", "centre's_charge": 0.54, "centre's_neighbours": [{"atoms": "Si2–Si5", "group": "SiH₃, which leaves", "length_ang": 2.355, "bond_order": 0.97, "charge": 0.39}, {"atoms": "Si2–F1", "group": "F", "length_ang": 1.671, "bond_order": 0.56, "charge": -0.61, "hydrogen_bonds_accepted": 0, "angle_from_the_leaving_atom": 105}, {"atoms": "Si2–Si3", "group": "SiH₃", "length_ang": 2.357, "bond_order": 0.97, "charge": 0.38, "angle_from_the_leaving_atom": 114}, {"atoms": "Si2–Si4", "group": "SiH₃", "length_ang": 2.353, "bond_order": 0.97, "charge": 0.39, "angle_from_the_leaving_atom": 114}], "imaginary_modes_counted_as_real_per_cm": ["5i"]}, {"point": "saddle 1", "what": "Between the two ends of its descents, Si2–F6 forms and H22 moves from O8 to O7.", "unstable_mode_per_cm": "494i", "that_mode_mostly_changes": ["O8–H22", "O7–H22"], "free_energy_at_25_C_kJ_per_mol": {"ωB97M-V": 32.7, "PBE0-D3(BJ)": 36.3, "r²SCAN-D4": 27.5, "LC-ωPBE-D3(BJ)": 33.3, "CCSD(T)": 50.8, "ωB97M-V in C-PCM": 47.0}, "energy_without_thermal_terms_by_ωB97M-V_kJ_per_mol": -22.3, "note": "By ωB97M-V, with the thermal terms, it lies under a neighbouring minimum, and so is no barrier from that side.", "centre": "Si2", "centre's_charge": 0.57, "centre's_neighbours": [{"atoms": "Si2–Si5", "group": "SiH₃, which leaves", "length_ang": 2.344, "bond_order": 0.97, "charge": 0.39}, {"atoms": "Si2–F1", "group": "F", "length_ang": 1.695, "bond_order": 0.51, "charge": -0.64, "hydrogen_bonds_accepted": 0, "angle_from_the_leaving_atom": 102}, {"atoms": "Si2–Si3", "group": "SiH₃", "length_ang": 2.343, "bond_order": 0.97, "charge": 0.39, "angle_from_the_leaving_atom": 115}, {"atoms": "Si2–Si4", "group": "SiH₃", "length_ang": 2.343, "bond_order": 0.97, "charge": 0.39, "angle_from_the_leaving_atom": 116}, {"atoms": "Si2–F6", "group": "F", "length_ang": 2.32, "bond_order": 0.14, "charge": -0.65, "hydrogen_bonds_accepted": 2, "angle_from_the_leaving_atom": 78}], "other_changing_bonds": [{"atoms": "O7–H22", "length_ang": 1.172, "bond_order": 0.46}, {"atoms": "O8–H22", "length_ang": 1.251, "bond_order": 0.38}]}, {"point": "intermediate 1", "what": "an adduct", "molecules": "Si₄H₉F₂⁻ + H₃O⁺ + 2 H₂O", "free_energy_at_25_C_kJ_per_mol": {"ωB97M-V": 36.9, "PBE0-D3(BJ)": 41.9, "r²SCAN-D4": 33.3, "LC-ωPBE-D3(BJ)": 38.6, "CCSD(T)": 54.6, "ωB97M-V in C-PCM": 51.3}, "energy_without_thermal_terms_by_ωB97M-V_kJ_per_mol": -22.1, "centre": "Si2", "centre's_charge": 0.57, "centre's_neighbours": [{"atoms": "Si2–Si5", "group": "SiH₃, which leaves", "length_ang": 2.343, "bond_order": 0.97, "charge": 0.39}, {"atoms": "Si2–F1", "group": "F", "length_ang": 1.701, "bond_order": 0.5, "charge": -0.64, "hydrogen_bonds_accepted": 0, "angle_from_the_leaving_atom": 102}, {"atoms": "Si2–Si3", "group": "SiH₃", "length_ang": 2.343, "bond_order": 0.97, "charge": 0.39, "angle_from_the_leaving_atom": 115}, {"atoms": "Si2–Si4", "group": "SiH₃", "length_ang": 2.343, "bond_order": 0.97, "charge": 0.39, "angle_from_the_leaving_atom": 116}, {"atoms": "Si2–F6", "group": "F", "length_ang": 2.272, "bond_order": 0.16, "charge": -0.65, "hydrogen_bonds_accepted": 2, "angle_from_the_leaving_atom": 78}]}, {"point": "saddle 2", "what": "Between the two ends of its descents, Si2–Si5 breaks and H19 moves from O7 to Si5.", "unstable_mode_per_cm": "24i", "that_mode_mostly_changes": ["Si2–Si5"], "free_energy_at_25_C_kJ_per_mol": {"ωB97M-V": 89.9, "PBE0-D3(BJ)": 95.5, "r²SCAN-D4": 90.1, "LC-ωPBE-D3(BJ)": 104.5, "CCSD(T)": 105.0, "ωB97M-V in C-PCM": 100.2}, "energy_without_thermal_terms_by_ωB97M-V_kJ_per_mol": 44.4, "centre": "Si2", "centre's_charge": 1.08, "centre's_neighbours": [{"atoms": "Si2–Si5", "group": "SiH₃, which leaves", "length_ang": 3.269, "bond_order": 0.2, "charge": -0.19}, {"atoms": "Si2–F1", "group": "F", "length_ang": 1.637, "bond_order": 0.6, "charge": -0.59, "hydrogen_bonds_accepted": 0, "angle_from_the_leaving_atom": 89}, {"atoms": "Si2–Si3", "group": "SiH₃", "length_ang": 2.347, "bond_order": 0.95, "charge": 0.34, "angle_from_the_leaving_atom": 74}, {"atoms": "Si2–Si4", "group": "SiH₃", "length_ang": 2.356, "bond_order": 0.94, "charge": 0.35, "angle_from_the_leaving_atom": 76}, {"atoms": "Si2–F6", "group": "F", "length_ang": 1.661, "bond_order": 0.56, "charge": -0.61, "hydrogen_bonds_accepted": 0, "angle_from_the_leaving_atom": 174}], "other_changing_bonds": [{"atoms": "Si5–H19", "length_ang": 2.219, "bond_order": 0.18}, {"atoms": "O7–H19", "length_ang": 1.029, "bond_order": 0.67}], "other_imaginary_modes_counted_as_real_per_cm": ["66i"]}, {"point": "the products' complex", "molecules": "Si₃H₆F₂ + SiH₄ + 3 H₂O", "free_energy_at_25_C_kJ_per_mol": {"ωB97M-V": -76.9, "PBE0-D3(BJ)": -43.6, "r²SCAN-D4": -58.0, "LC-ωPBE-D3(BJ)": -58.8, "CCSD(T)": -68.1, "ωB97M-V in C-PCM": -75.3}, "energy_without_thermal_terms_by_ωB97M-V_kJ_per_mol": -120.7, "centre": "Si2", "centre's_charge": 1.14, "centre's_neighbours": [{"atoms": "Si2–Si5", "group": "SiH₄, which leaves", "length_ang": 4.381, "bond_order": 0, "charge": 0.58}, {"atoms": "Si2–F1", "group": "F", "length_ang": 1.647, "bond_order": 0.58, "charge": -0.6, "hydrogen_bonds_accepted": 0}, {"atoms": "Si2–Si3", "group": "SiH₃", "length_ang": 2.35, "bond_order": 0.94, "charge": 0.35}, {"atoms": "Si2–Si4", "group": "SiH₃", "length_ang": 2.351, "bond_order": 0.94, "charge": 0.36}, {"atoms": "Si2–F6", "group": "F", "length_ang": 1.642, "bond_order": 0.6, "charge": -0.57, "hydrogen_bonds_accepted": 1}]}], "barrier": {"at_25_C_kJ_per_mol": {"ωB97M-V": 89.9, "PBE0-D3(BJ)": 95.5, "r²SCAN-D4": 90.1, "LC-ωPBE-D3(BJ)": 104.5, "CCSD(T)": 105.0, "ωB97M-V in C-PCM": 100.2}, "range_over_the_methods_kJ_per_mol": 15.1, "that_range_as_percent_of_ωB97M-V's_barrier": 17, "by_ωB97M-V_it_runs": "from the separate reactants to saddle 2", "its_parts_by_ωB97M-V_kJ_per_mol": {"energy_in_a_vacuum": 97.3, "the_continuum": -52.9, "zero_point_energy": -0.1, "thermal_enthalpy": 3.2, "minus_T_times_entropy": 42.3}, "the_same_rise_by_the_structures'_B3LYP-D4_kJ_per_mol": 113.1}, "rates": [{"celsius": 25, "barrier_by_ωB97M-V_kJ_per_mol": 89.9, "log10_of_the_rate_per_second_with_1_mol_per_L_of_etchant": {"ωB97M-V": -3.0, "PBE0-D3(BJ)": -3.9, "r²SCAN-D4": -3.0, "LC-ωPBE-D3(BJ)": -5.5, "CCSD(T)": -5.6, "ωB97M-V in C-PCM": -4.8}, "log10_of_the_dilute_rate_constant_from_the_separate_reactants_by_ωB97M-V_L_per_mol_s": -3.0}, {"celsius": 80, "barrier_by_ωB97M-V_kJ_per_mol": 98.5, "log10_of_the_rate_per_second_with_1_mol_per_L_of_etchant": {"ωB97M-V": -1.7, "PBE0-D3(BJ)": -2.5, "r²SCAN-D4": -1.7, "LC-ωPBE-D3(BJ)": -3.9, "CCSD(T)": -3.9, "ωB97M-V in C-PCM": -3.2}}], "net_reaction": {"about": "That bond's reaction with the neutral reagent, between separate molecules in the continuum with no explicit water, each at 1 mol/L but for water, which is pure. Against eight measured equilibria, ωB97M-V's net reactions are 28 kJ/mol (109%) too favourable for the four in which HF replaces a borate's OH, and 6 (47%) off on average for the rest. Against the NBS tables (Wagman et al., J. Phys. Chem. Ref. Data 11, Suppl. 2, 1982), ωB97M-V in SMD hydrates a lone HF 14 kJ/mol (43%) too weakly, and a water 4 kJ/mol (16%) too strongly, which by itself makes the side with HF too high.", "smiles": "F + F[Si]([SiH3])([SiH3])[SiH3] >> F[Si](F)([SiH3])[SiH3] + [SiH4]", "free_energy_at_25_C_kJ_per_mol": {"ωB97M-V": -130.2, "PBE0-D3(BJ)": -105.8, "r²SCAN-D4": -123.8, "LC-ωPBE-D3(BJ)": -113.7, "CCSD(T)": -124.0, "ωB97M-V in C-PCM": -131.6}, "energy_without_thermal_terms_by_ωB97M-V_kJ_per_mol": -122.4}, "other_saddles_or_held_points": {"about": "These are the structures' own B3LYP-D4 energies, with no thermal terms, above the reactants' complex. None is on the paths above.", "list": [{"between": ["the reactants' complex", "an adduct"], "is_a_saddle": false, "energy_kJ_per_mol": 40.4, "changing_bonds_ang": ["Si–O 3.37"]}, {"between": ["intermediate 1", "an intermediate with the bond broken and a new group on the centre"], "is_a_saddle": false, "energy_kJ_per_mol": 94.8, "changing_bonds_ang": ["Si–Si 3.82"]}]}, "starts_in_the_search": 8920, "doubts": ["Some of these results are doubtful; see the notes after them."], "series": ["Si–SiH₃, with F or SiH₃ on the centre, in which what changes is the number of SiH₃ groups on the centre", "MF with three M′H₃ groups, one of which leaves, in which what changes is the elements M and M′", "Si(SiH₃)₂F–SiH₃ with each etchant"], "structures_ang": {"the separate cluster": ["F -0.665 1.652 -1.387", "Si -0.177 0.442 -0.370", "Si -0.262 -1.583 -1.567", "Si 2.020 0.928 0.317", "Si -1.659 0.408 1.457", "H 0.639 -1.534 -2.748", "H 0.185 -2.668 -0.656", "H -1.647 -1.870 -2.024", "H 2.937 0.975 -0.852", "H 2.462 -0.149 1.241", "H 2.073 2.232 1.028", "H -1.228 -0.676 2.378", "H -1.630 1.705 2.182", "H -3.047 0.138 1.001"], "the reactants' complex": ["F -2.478 0.921 -2.569", "Si -1.228 0.703 -1.481", "Si -1.967 -1.070 -0.114", "Si -1.048 2.760 -0.354", "Si 0.638 0.161 -2.811", "F 1.242 -2.449 2.790", "O 1.903 -2.131 0.482", "O 0.897 0.378 0.295", "O 0.271 0.165 2.917", "H -1.003 -2.198 -0.115", "H -3.271 -1.566 -0.632", "H -2.167 -0.619 1.288", "H -2.067 3.714 -0.875", "H -1.278 2.589 1.104", "H 0.295 3.364 -0.554", "H 1.784 1.058 -2.512", "H 0.289 0.313 -4.250", "H 1.066 -1.244 -2.584", "H -0.695 0.165 3.008", "H 1.549 -2.347 1.823", "H 2.867 -2.122 0.375", "H 0.533 -0.773 3.025", "H 1.608 1.030 0.192", "H 0.661 0.400 1.261", "H 1.599 -1.202 0.291"], "saddle 1": ["F 1.254 -1.672 -3.067", "Si 0.707 -0.692 -1.796", "Si 2.545 0.710 -1.413", "Si -1.165 0.351 -2.742", "Si 0.267 -2.257 -0.107", "F -0.059 0.649 -0.066", "O -1.169 0.579 3.374", "O 0.919 0.976 2.224", "O -2.400 0.463 1.117", "H 3.673 0.406 -2.339", "H 2.179 2.139 -1.607", "H 3.056 0.552 -0.025", "H -1.019 1.831 -2.728", "H -2.406 0.003 -2.002", "H -1.363 -0.064 -4.161", "H -1.172 -2.248 0.268", "H 1.061 -1.960 1.116", "H 0.608 -3.644 -0.535", "H 0.609 0.845 1.263", "H -1.446 1.360 3.883", "H -1.780 0.516 2.554", "H -0.119 0.777 2.893", "H 1.565 0.273 2.404", "H -1.567 0.516 0.575", "H -2.778 -0.408 0.917"], "intermediate 1": ["F 1.805 2.739 1.713", "Si 1.191 1.355 0.938", "Si 2.556 1.228 -0.962", "Si -1.041 1.963 0.564", "Si 1.558 -0.306 2.549", "F 0.364 -0.490 -0.097", "O -2.554 -2.013 -1.621", "O -1.560 -2.043 0.666", "O -0.662 -0.627 -2.467", "H 3.274 -0.073 -1.019", "H 1.753 1.362 -2.207", "H 3.584 2.308 -0.980", "H -1.974 1.023 1.240", "H -1.341 3.332 1.075", "H -1.357 1.954 -0.890", "H 2.426 -1.387 2.010", "H 2.226 0.236 3.767", "H 0.277 -0.925 2.984", "H -0.199 -0.510 -1.587", "H -2.217 -2.090 -0.618", "H -3.402 -1.535 -1.622", "H -0.767 -1.465 0.465", "H -1.203 -2.910 0.916", "H -0.920 0.266 -2.745", "H -1.819 -1.393 -2.074"], "saddle 2": ["F 1.476 -1.145 -0.865", "Si 1.891 -0.853 0.691", "Si 1.945 1.429 1.236", "Si 1.085 -2.546 2.117", "Si -1.212 0.001 1.267", "F 3.497 -1.259 0.572", "O -0.427 0.820 -1.737", "O -2.154 2.702 -2.000", "O -1.083 -1.140 -3.257", "H 3.347 1.862 1.517", "H 1.143 1.678 2.459", "H 1.434 2.256 0.116", "H 1.127 -2.074 3.523", "H -0.288 -2.994 1.780", "H 2.003 -3.713 1.989", "H -2.364 -0.948 1.005", "H -1.974 1.292 1.501", "H -0.896 -0.363 2.699", "H -0.463 0.495 -0.762", "H -1.116 1.574 -1.841", "H -0.692 0.031 -2.340", "H -2.756 2.720 -1.237", "H -1.736 3.579 -2.009", "H -0.303 -1.539 -3.677", "H -1.486 -1.861 -2.745"], "the products' complex": ["F -2.007 -0.609 -1.820", "Si -1.025 0.127 -0.722", "Si 0.157 -1.613 0.328", "Si 0.017 1.879 -1.893", "Si 2.392 -1.413 -2.990", "F -2.173 0.727 0.287", "O 0.424 1.392 1.081", "O -0.407 0.912 3.638", "O -2.834 -0.174 2.928", "H 1.614 -1.374 0.178", "H -0.191 -1.671 1.768", "H -0.175 -2.918 -0.304", "H -0.254 1.753 -3.349", "H 1.483 1.829 -1.675", "H -0.516 3.180 -1.416", "H 2.681 -1.298 -4.441", "H 0.969 -1.062 -2.753", "H 2.628 -2.805 -2.537", "H -1.290 0.497 3.476", "H 3.258 -0.482 -2.229", "H 1.390 1.317 1.064", "H 0.123 0.218 4.057", "H 0.165 1.217 2.023", "H -2.817 0.105 1.996", "H -3.611 0.267 3.306"]}, "notes_on_the_results": {"doubts": ["For saddle 2: the surface is so flat that the vibrations don't confirm it as a saddle."]}, "run_times": ["search by a learned potential (OrbMol-v2) plus a model of solvation (25 atoms): 511 s on 32 vCPUs (Intel Xeon).", "convergence of saddles, with the descents to their ends, by B3LYP-D4 in C-PCM water, in PySCF, 7 runs (25 atoms): 61 to 1,315 s each on 8 vCPUs (AMD EPYC, Intel Xeon).", "relaxation of the lowest candidates by B3LYP-D4 in C-PCM water, in PySCF, 4 runs (25 atoms): 147 to 340 s each on 8 vCPUs (AMD EPYC, Intel Xeon).", "vibrations by B3LYP-D4 in C-PCM water, in PySCF, 6 runs (14 to 25 atoms): 146 to 715 s each on 16 vCPUs (AMD EPYC, Intel Xeon).", "search by a learned potential (OrbMol-v2) plus a model of solvation, 3 runs (11 to 14 atoms): 17 to 238 s each on 16 vCPUs (AMD EPYC).", "relaxation of the lowest candidates by B3LYP-D4 in C-PCM water, in PySCF, 5 runs (2 to 14 atoms): 12 to 117 s each on 4 vCPUs (AMD EPYC).", "vibrations by B3LYP-D4 in C-PCM water, in PySCF, 4 runs (2 to 11 atoms): 7 to 132 s each on 4 vCPUs (AMD EPYC).", "search by a learned potential (OrbMol-v2) plus a model of solvation, 2 runs (2 to 5 atoms): 11 to 16 s each on 4 vCPUs (AMD EPYC).", "def2-TZVPD single points in PySCF, in four functionals in SMD water, and in ωB97M-V also in C-PCM and a vacuum, 10 runs (2 to 25 atoms): 11 to 926 s each on 4 vCPUs (AMD EPYC, Intel Xeon)."]}